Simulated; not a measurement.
{"fragment": "SiClCH3", "formula": "SiCH3Cl", "face": "Co(0001)", "about": "Part of a network of reactions for the thermal atomic layer deposition of Co on itself. The slab was cut from the crystal at rev-vdW-DF2's lattice (a = 2.478, c = 4.003 Å), and is 6.0 Å thick, with its lowest 50% of atoms held. It's a magnet in rev-vdW-DF2, with up to 1.7 μB on an atom, and the learned potentials that proposed its structures take no spin. In rev-vdW-DF2's tests of this slab with Cl, CO and an adatom, a finer k-mesh than the energies' moved an energy of adsorption by up to 0.02 eV (1.2%), a wider cell (where the site was the same) by 0.01 eV (0.7%), and more held layers by 0.02 eV (0.9%), where the percentages are of those energies' mean size. r²SCAN+rVV10 makes the clean slab a stronger magnet than rev-vdW-DF2 does (1.80 μB an atom against 1.67), and can stand apart on it: counted from CH₄ and H₂, it puts a C atom 0.67 eV higher, against at most 0.13 on the pure metals without spin.", "method": "Plane-wave PAW DFT. rev-vdW-DF2 made the structures and vibrations, from starts that learned potentials proposed, and r²SCAN+rVV10, optB88-vdW and RPBE are single points on those structures. optB88-vdW is close kin to rev-vdW-DF2, so their agreement shows little, and RPBE has no dispersion, so it binds large fragments too weakly. A star marks what is adsorbed. Each fragment is alone in its cell on a clean face, where a film that grows is crowded and rough. Energies are electronic, with no zero-point energy unless they say so. The slab is Co64, with its lowest 32 atoms held, in a cell of 0.85 nm² by 22.5 Å, with a dipole correction. Its k-mesh is 2×2 shifted for structures and 3×3 shifted for energies, which are extrapolated from a Gaussian smearing of 0.2 eV. Each energy had a search for lower electronic states. rev-vdW-DF2's also tested for a magnet, and the other methods have spin only where it found one. Free molecules and solids were relaxed in rev-vdW-DF2 too, in cells and meshes of their own, and each method has one cutoff for them and the slab. Atoms count as bonded within 1.22 times the sum of their covalent radii plus 0.1 Å, and hollows of different stacking aren't told apart. Wavenumbers are with the slab held still, so by the reduced mass the stretch of a bond to one of its atoms is too low, by up to about half where that atom is much the lighter.", "search": "The learned potential PET-MAD relaxed 112 starts, which were made by docking it at random sites. It then tried 64 changes to the lowest. Another learned potential relaxed 144 more starts. DFT relaxed 3 of the proposed structures.", "known_errors": ["Against 9 binding energies of H, O and small molecules on Ru, Rh and Ir, derived from measurements, the mean absolute error was 0.33 eV (29% of the mean size) in rev-vdW-DF2, 0.49 (43%) in r²SCAN+rVV10, 0.33 (29%) in optB88-vdW and 0.29 (25%) in RPBE. In rev-vdW-DF2, all of them were too strong. RPBE's error is mostly that of NH₃ and two alkanes, which it binds too weakly or not at all. In rev-vdW-DF2, 7 differences between them of over 0.2 eV (0.61 on average) were 25% off, and 100% had the right sign. So rev-vdW-DF2 missed our pass mark (0.2 eV and 25%, with differences under 50% off and 85% right in sign). Trends between faces are barely tested. No measured case had a halogen, a precursor or a large ligand, or was on Mo or a compound.", "A random 75 early fragments were searched again, about three times as hard and from another seed. In rev-vdW-DF2 that found a state over 0.1 eV lower (3% of a mean formation energy) in 6 of them, by at most 0.8 eV. The larger ones among them had had about 50 to 65 starts on PET-MAD, where later ones have 112."], "first_starts_that_became_something_else_on_PET-MAD": {"SiCH3* + Cl*": 73, "CH2* + Cl* + H* + Si*": 1}, "formation_energy_eV": {"reaction": "CH4(g) + SiH4(g) + HCl(g) → SiClCH3* + 3 H2(g)", "rev-vdW-DF2": -1.9, "r²SCAN+rVV10": -1.87, "optB88-vdW": -1.86, "RPBE": -0.87, "range": "1.03 eV, 63% of their mean size (0.04 eV without RPBE)", "signs": "agree"}, "in_rev-vdW-DF2": {"bonded": "Si to 3 Co; Cl to 1 Co", "bonds_to_the_slab_Å": {"Si5–Co(s)": [2.23, 2.23, 2.67], "Cl6–Co(s)": [2.47]}, "own_bonds_Å": {"C1–H2": 1.1, "C1–H3": 1.1, "C1–H4": 1.1, "C1–Si5": 1.88, "Si5–Cl6": 2.24}, "bader_charge_e": 0.14, "bader_charges_e": {"C1": -0.72, "H2": 0.04, "H3": 0.04, "H4": 0.03, "Si5": 1.43, "Cl6": -0.67}, "work_function_eV": {"clean": 5.21, "with_it": 4.76}, "d_band_centre_of_the_bonded_atoms_when_clean_eV": -1.39, "moment_of_the_cell_μB": {"clean": 106.89, "with_it": 105.52}, "largest_move_of_a_slab_atom_Å": 0.09, "wavenumbers_cm-1": "49 54 93 113 142 176 193 275 337 693 716 767 1213 1388 1388 2937 3022 3028", "poses_and_their_eV_above_it_on_the_structures_mesh": [["Si to 3 Co; Cl to 1 Co", 0.0], ["Si to 3 Co; Cl to 1 Co", 0.02], ["Cl to 1 Co", 2.74]], "structure_Å": "C1 0.00 0.00 3.46; H2 0.68 0.64 4.03; H3 -0.21 -0.91 4.04; H4 -0.94 0.54 3.28; Si5 0.78 -0.45 1.81; Cl6 2.60 -1.51 2.55; Co(s) 0.00 -1.50 0.00; Co(s) 2.53 -1.47 0.08; Co(s) 1.29 0.74 0.00"}, "run_times": ["a search for a fragment's poses with the learned potential PET-MAD (70 atoms): 638 s on 16 vCPUs (Intel Xeon).", "relaxations with a learned potential, and not DFT (70 atoms): 11 s on one shared H100.", "rev-vdW-DF2 relaxation of a slab, 4 runs (64 to 70 atoms): 82 to 670 s each on 16 vCPUs (AMD EPYC, Intel Xeon).", "rev-vdW-DF2 single point on a slab, with a search for lower electronic states, 3 runs (64 to 70 atoms): 138 to 294 s each on 16 vCPUs (Intel Xeon).", "r²SCAN+rVV10 single point on a slab, with a search for lower electronic states, 2 runs (64 to 70 atoms): 241 to 417 s each on 16 vCPUs (AMD EPYC).", "optB88-vdW single point on a slab, with a search for lower electronic states, 2 runs (64 to 70 atoms): 266 to 277 s each on 16 vCPUs (AMD EPYC, Intel Xeon).", "RPBE single point on a slab, with a search for lower electronic states, 2 runs (64 to 70 atoms): 124 to 216 s each on 16 vCPUs (AMD EPYC, Intel Xeon).", "rev-vdW-DF2 force constants of an adsorbate by finite differences in the DFT code (70 atoms): 780 s on 16 vCPUs (AMD EPYC)."]}